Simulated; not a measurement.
{"formula": "SbCl3F2", "space_group": "I4", "property": "Bader charges", "method": {"name": "r²SCAN+rVV10, with Bader's analysis of the density", "program": "our DFT code", "known_error": "In our tests on over 100 crystals, our DFT code's and VASP's mean charges of an element differed by 0.01 e in the median, and by about 0.3 e at most, in perchlorates, where our DFT code's match a calculation with all the electrons."}, "notes": ["Sites are numbered by element in the order of the structure's list, and are given only where an element's atoms differ by 0.05 e or more.", "A Bader charge is not an oxidation state: in a salt it's usually smaller, and in an alloy it also counts how the atoms share the space.", "Our own script averages the atoms' charges, and gives any maximum of the density on a bond between two like atoms of a non-metal or metalloid to those atoms.", "The values leave out spin–orbit coupling.", "The remaining notes are on the crystal's structure and ground state.", "In a crystal of molecules, the gap in r²SCAN+rVV10 was typically 35 to 45% narrower than by G₀W₀ in our tests."], "caution": "The crystal's structure or ground state is in some doubt; see the notes after the results.", "values": {"mean_charges_e": {"Sb": 2.79, "Cl": -0.45, "F": -0.71}, "charges_of_unlike_sites_e": {"F1": -0.68, "F2": -0.75}, "mean_basin_volumes_Å3": {"Sb": 10.8, "Cl": 32.1, "F": 15.3}}, "structure": {"cell": {"a": 12.825, "c": 7.008}, "sites": [["Sb", "8c", 0.0465, 0.2235, 0], ["Cl", "8c", 0.0388, 0.1932, 0.6773], ["Cl", "8c", 0.0638, 0.6353, 0.0114], ["Cl", "8c", 0.195, 0.7057, 0.5066], ["F", "8c", 0.0426, 0.2023, 0.2649], ["F", "8c", 0.0791, 0.8785, 0.0158]], "relaxed_in": "r²SCAN+rVV10", "starting_structure": "a measured one from the Crystallography Open Database"}, "ground_state": {"method": "r²SCAN+rVV10", "program": "our DFT code", "energy_above_hull_meV_per_atom": 5, "magnetic_order": "none"}, "notes_on_the_results": {"notes": ["The basins leave out 4% of the cell, where the density is under 0.001 electrons per bohr³.", "The remaining notes are on the crystal's structure and ground state.", "The crystal lies 5 meV per atom above another structure of this formula, a measured one (COD 1535381) in space group I-4."]}, "run_times": {"this_property": ["Our DFT code, r²SCAN+rVV10 single point with Bader charges (24 atoms, 81 k-points): 26 s on 16 vCPUs (Intel Xeon)."]}}